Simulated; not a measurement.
{"material": "amorphous Ti₀.₇Ga₀.₃O₁.₈₅ on Si", "family": "amorphous insulators on silicon, germanium and other cubic channels", "design": {"channel": "Si", "host": "Ti", "guest": "Ga", "share": 0.3, "nitrogen": 0}, "what": "one periodic stack of amorphous Ti₀.₇Ga₀.₃O₁.₈₅ and Si(001), with two interfaces", "formula": "Ga12Ti28O90Si88", "method": "A stack is periodic, with two abrupt interfaces on Si(001), and has no native oxide, interlayer, hydrogen or fixed charge. The insulator has just enough extra anions to take the electrons of the faces' cut bonds. The insulator was melted and quenched between the faces by the learned potential PET-MAD, with every mass set to 25 u, under restraints that keep the channel whole, its back bonds free of anions, the anions apart and the film unpolarised. Then r²SCAN relaxed it for up to about eight steps at one k-point, with the channel's inner planes held, and lined up the two sides by the potentials at their atoms. The insulator's edges are medians over 6 cells of the glass alone, which PET-MAD quenched and r²SCAN relaxed. They are from PBE0 with 1/ε∞ of exact exchange, in one snapshot of PET-MAD's zero-point and 300 K vibrations. The channel's edges are HSE06's at r²SCAN's lattice, with the valence edge raised as spin–orbit coupling raises r²SCAN's. The code is our DFT code, but for the channel's lattice and spin–orbit shift and the glass's ε∞, which are VASP's.", "check_against_measurements": {"summary": "This method failed its check, against internal photoemission from one group on 12 channels and photoemission from seven groups on silicon. Between channels, a change in the insulator's conduction edge over the channel's valence edge was 0.68 eV off (root mean square), where 0.5 was allowed and predicting no change gives 0.70. A change of insulator was 0.69 eV off for electrons, against 0.64, and 0.87 for holes, against 0.92. Without silica, both were about twice as far off as predicting no change. Against internal photoemission, the conduction edges of insulators other than silica lay 0.5 eV too low on silicon, on average, and 0.5 eV too high on germanium. Barriers for holes were 0.7 eV too high on average, and Al₂O₃'s and HfO₂'s on silicon 0.9 to 2.3 eV too high. Nine of the alloy channels weren't compared, SiGe among them. The channel's gap, which the barrier for electrons subtracts, is unchecked, as are the density, the permittivity and the bonds.", "properties": {}}, "caveats": ["The potential feels no long-range field, and it sets where the ions near the interface end up, and so the interface's dipole. Melting eight pairs again in r²SCAN moved their mean barriers by up to 0.7 eV, and the standard errors leave that out.", "A stack has a gap if r²SCAN gives it over 0.3 eV at its one k-point. The others are averaged in, and the mean is unsound if they are the majority.", "By our own rule, a cell is partly crystallised if its cations' strongest Bragg peak is over half a perfect crystal's. Glassy ones have 0.15 to 0.4 of it, and some lie between.", "The hybrid's gaps of these glasses can miss those of real films by about 2 eV either way. Silica's is 9.9 eV against a measured 8.9 (Afanas'ev and Stesmans, 2000)."], "against_photoemission": "This very pair wasn't compared. In the check's TiO₂ on Si, the barrier for holes is 1.13 eV above one group's measured value. This design may miss by another amount.", "this_stack": {"electron_barrier_ev": 0.121, "hole_barrier_ev": 3.781, "r2scan_gap_at_one_k_point_ev": 0.064}, "mean_of_all_stacks": {"electron_barrier_ev": 0.224, "hole_barrier_ev": 3.679, "percent_with_a_gap": 50.0}, "partly_crystallised": false, "strongest_bragg_peak_of_the_cations": 0.29, "mean_atom_of_the_channel_faces": {"bonds_to_insulator_anions": 2.062, "bonds_to_insulator_cations": 0.0, "bonds_along_the_face": 0.0, "share_with_under_four_bonds": 0.0}, "largest_force_left_ev_angstrom": 0.071, "quench_ps": 15.0, "structure_from_learned_potential": {"lattice_angstrom": [[10.88, 0.0, 0.0], [0.0, 10.88, 0.0], [0.0, 0.0, 31.004]], "sites_fractional": [["Si", 0.0213, 0.0192, 0.4362], ["Si", 0.2324, 0.2197, 0.4415], ["Si", 0.9699, 0.4741, 0.4397], ["Si", 0.2674, 0.7754, 0.4351], ["Si", 0.4676, 0.9862, 0.4445], ["Si", 0.7729, 0.2588, 0.4398], ["Si", 0.5092, 0.5237, 0.44], ["Si", 0.7205, 0.7253, 0.4393], ["Si", 0.126, 0.3723, 0.3993], ["Si", 0.3708, 0.1208, 0.3946], ["Si", 0.1245, 0.8774, 0.3921], ["Si", 0.3747, 0.6284, 0.3936], ["Si", 0.6199, 0.3703, 0.3997], ["Si", 0.8778, 0.1255, 0.3933], ["Si", 0.6189, 0.8802, 0.3995], ["Si", 0.8683, 0.6213, 0.3958], ["Si", 0.0035, 0.2526, 0.3512], ["Si", 0.2499, 0.0, 0.3491], ["Si", 0.9964, 0.7468, 0.3518], ["Si", 0.2476, 0.4982, 0.3527], ["Si", 0.4988, 0.249, 0.3528], ["Si", 0.7475, 0.9981, 0.3527], ["Si", 0.5017, 0.7544, 0.3514], ["Si", 0.744, 0.4949, 0.3521], ["Si", 0.125, 0.125, 0.307], ["Si", 0.375, 0.375, 0.307], ["Si", 0.125, 0.625, 0.307], ["Si", 0.375, 0.875, 0.307], ["Si", 0.625, 0.125, 0.307], ["Si", 0.875, 0.375, 0.307], ["Si", 0.625, 0.625, 0.307], ["Si", 0.875, 0.875, 0.307], ["Si", 0.0, 0.0, 0.2632], ["Si", 0.25, 0.25, 0.2632], ["Si", 0.0, 0.5, 0.2632], ["Si", 0.25, 0.75, 0.2632], ["Si", 0.5, 0.0, 0.2632], ["Si", 0.75, 0.25, 0.2632], ["Si", 0.5, 0.5, 0.2632], ["Si", 0.75, 0.75, 0.2632], ["Si", 0.125, 0.375, 0.2193], ["Si", 0.375, 0.125, 0.2193], ["Si", 0.125, 0.875, 0.2193], ["Si", 0.375, 0.625, 0.2193], ["Si", 0.625, 0.375, 0.2193], ["Si", 0.875, 0.125, 0.2193], ["Si", 0.625, 0.875, 0.2193], ["Si", 0.875, 0.625, 0.2193], ["Si", 0.0, 0.25, 0.1755], ["Si", 0.25, 0.0, 0.1755], ["Si", 0.0, 0.75, 0.1755], ["Si", 0.25, 0.5, 0.1755], ["Si", 0.5, 0.25, 0.1755], ["Si", 0.75, 0.0, 0.1755], ["Si", 0.5, 0.75, 0.1755], ["Si", 0.75, 0.5, 0.1755], ["Si", 0.125, 0.125, 0.1316], ["Si", 0.375, 0.375, 0.1316], ["Si", 0.125, 0.625, 0.1316], ["Si", 0.375, 0.875, 0.1316], ["Si", 0.625, 0.125, 0.1316], ["Si", 0.875, 0.375, 0.1316], ["Si", 0.625, 0.625, 0.1316], ["Si", 0.875, 0.875, 0.1316], ["Si", 0.0064, 0.9944, 0.0868], ["Si", 0.2477, 0.2468, 0.0869], ["Si", 0.9999, 0.4997, 0.0873], ["Si", 0.2537, 0.7446, 0.0878], ["Si", 0.5023, 0.9978, 0.0861], ["Si", 0.7504, 0.245, 0.0865], ["Si", 0.505, 0.4975, 0.0868], ["Si", 0.7479, 0.7467, 0.0855], ["Si", 0.1249, 0.3764, 0.0435], ["Si", 0.3678, 0.1152, 0.0423], ["Si", 0.124, 0.8582, 0.0418], ["Si", 0.3878, 0.6309, 0.0449], ["Si", 0.6182, 0.3614, 0.0409], ["Si", 0.8826, 0.1212, 0.0439], ["Si", 0.623, 0.8708, 0.0399], ["Si", 0.8671, 0.6115, 0.0412], ["Si", 0.986, 0.2646, 0.9993], ["Si", 0.2656, 0.9642, 0.9988], ["Si", 0.9771, 0.7498, 0.9976], ["Si", 0.2757, 0.4868, 0.0044], ["Si", 0.4629, 0.2617, 0.9975], ["Si", 0.7839, 0.9738, 0.9996], ["Si", 0.4946, 0.7776, 0.9824], ["Si", 0.7627, 0.4612, 0.9968], ["O", 0.9673, 0.1277, 0.8802], ["O", 0.1768, 0.4528, 0.7186], ["Ga", 0.5316, 0.7583, 0.692], ["Ti", 0.0705, 0.5809, 0.7268], ["Ti", 0.6914, 0.1392, 0.5381], ["O", 0.0539, 0.2204, 0.5878], ["Ti", 0.4317, 0.953, 0.7852], ["O", 0.2537, 0.1949, 0.8839], ["O", 0.477, 0.6413, 0.9576], ["O", 0.4917, 0.2001, 0.9516], ["O", 0.3352, 0.7499, 0.8899], ["O", 0.3291, 0.0644, 0.8125], ["Ga", 0.3026, 0.597, 0.9144], ["Ti", 0.9576, 0.226, 0.8176], ["O", 0.4827, 0.8947, 0.726], ["O", 0.1313, 0.003, 0.6285], ["O", 0.0408, 0.8403, 0.812], ["O", 0.2138, 0.5698, 0.5467], ["Ti", 0.5855, 0.3662, 0.5834], ["O", 0.8696, 0.3572, 0.9876], ["Ti", 0.7037, 0.64, 0.8289], ["O", 0.2148, 0.01, 0.9504], ["O", 0.7755, 0.7906, 0.8105], ["O", 0.702, 0.9818, 0.8665], ["Ti", 0.8051, 0.0946, 0.8985], ["O", 0.4841, 0.8492, 0.8258], ["Ti", 0.4884, 0.4001, 0.8395], ["O", 0.6194, 0.6205, 0.4526], ["O", 0.6759, 0.687, 0.7137], ["O", 0.9082, 0.2891, 0.7569], ["Ti", 0.735, 0.9705, 0.8022], ["O", 0.2419, 0.2492, 0.6582], ["Ga", 0.3004, 0.9064, 0.9096], ["Ti", 0.0051, 0.5958, 0.9021], ["O", 0.1231, 0.1192, 0.4531], ["O", 0.3056, 0.2552, 0.4847], ["O", 0.4465, 0.3976, 0.7087], ["O", 0.781, 0.0327, 0.9505], ["Ti", 0.7174, 0.9503, 0.6071], ["O", 0.2692, 0.2377, 0.7552], ["O", 0.1591, 0.5633, 0.8771], ["Ti", 0.9895, 0.9666, 0.6552], ["O", 0.3194, 0.3835, 0.8248], ["O", 0.4357, 0.5362, 0.8806], ["O", 0.7667, 0.2535, 0.5726], ["O", 0.0088, 0.6996, 0.9489], ["Ga", 0.5862, 0.5836, 0.9161], ["Ti", 0.5932, 0.6731, 0.5886], ["O", 0.3687, 0.874, 0.453], ["O", 0.1725, 0.9556, 0.8733], ["O", 0.5565, 0.6197, 0.8009], ["O", 0.9002, 0.2781, 0.6635], ["O", 0.0606, 0.5773, 0.7879], ["O", 0.4417, 0.9933, 0.8963], ["O", 0.9232, 0.5136, 0.706], ["O", 0.8702, 0.368, 0.4532], ["O", 0.4912, 0.1393, 0.7014], ["Ga", 0.2936, 0.71, 0.7517], ["O", 0.8792, 0.861, 0.9912], ["O", 0.8633, 0.05, 0.6269], ["O", 0.6615, 0.4854, 0.866], ["O", 0.3693, 0.377, 0.988], ["Ti", 0.3776, 0.5399, 0.5369], ["O", 0.7725, 0.7785, 0.4847], ["O", 0.6161, 0.7166, 0.8777], ["O", 0.0989, 0.108, 0.8052], ["O", 0.9612, 0.9503, 0.4775], ["Ti", 0.8273, 0.4424, 0.7439], ["Ti", 0.5769, 0.281, 0.6929], ["O", 0.6601, 0.5155, 0.5842], ["O", 0.3605, 0.857, 0.9759], ["O", 0.0532, 0.2049, 0.9585], ["Ti", 0.0974, 0.6488, 0.5158], ["O", 0.9035, 0.8226, 0.6622], ["O", 0.4701, 0.673, 0.5481], ["O", 0.4312, 0.4287, 0.5762], ["O", 0.7136, 0.1677, 0.7091], ["O", 0.8415, 0.0905, 0.8065], ["O", 0.0137, 0.5359, 0.4848], ["O", 0.219, 0.5485, 0.9608], ["O", 0.4946, 0.0517, 0.4907], ["O", 0.4315, 0.4911, 0.4832], ["O", 0.7093, 0.7951, 0.5838], ["O", 0.5138, 0.7056, 0.6374], ["O", 0.6771, 0.4265, 0.7164], ["Ti", 0.5462, 0.5175, 0.7445], ["O", 0.3091, 0.1383, 0.5695], ["Ga", 0.8988, 0.216, 0.6077], ["O", 0.7935, 0.5494, 0.7872], ["O", 0.59, 0.8471, 0.9497], ["Ga", 0.4166, 0.1628, 0.9009], ["Ga", 0.1201, 0.1238, 0.9122], ["O", 0.9398, 0.4511, 0.9131], ["Ti", 0.2426, 0.2242, 0.8127], ["O", 0.5853, 0.2988, 0.637], ["Ga", 0.4029, 0.1688, 0.5222], ["Ti", 0.8834, 0.184, 0.7087], ["Ti", 0.7924, 0.3928, 0.8919], ["Ga", 0.4263, 0.6898, 0.8394], ["O", 0.7365, 0.1805, 0.4824], ["O", 0.5041, 0.2551, 0.8614], ["O", 0.1702, 0.7031, 0.7123], ["O", 0.6567, 0.9192, 0.6666], ["Ti", 0.193, 0.1558, 0.6094], ["O", 0.301, 0.6253, 0.8041], ["O", 0.5883, 0.0377, 0.7802], ["O", 0.8988, 0.6433, 0.859], ["O", 0.8549, 0.3356, 0.8409], ["O", 0.4346, 0.6451, 0.7257], ["O", 0.6081, 0.0466, 0.5851], ["Ti", 0.9443, 0.7143, 0.8024], ["Ga", 0.5792, 0.8863, 0.8923], ["Ti", 0.2828, 0.329, 0.7066], ["O", 0.9291, 0.7289, 0.7427], ["O", 0.2775, 0.8673, 0.7754], ["Ti", 0.8056, 0.7945, 0.71], ["O", 0.1941, 0.7225, 0.4767], ["O", 0.7404, 0.2436, 0.9082], ["Ti", 0.8761, 0.8671, 0.5177], ["O", 0.5444, 0.3934, 0.7843], ["O", 0.0983, 0.3323, 0.8201], ["O", 0.5503, 0.2482, 0.5386], ["O", 0.8026, 0.9971, 0.5471], ["O", 0.7611, 0.9336, 0.7412], ["Ga", 0.1845, 0.4965, 0.8219], ["O", 0.99, 0.761, 0.5398], ["Ti", 0.6079, 0.0182, 0.7136], ["O", 0.9858, 0.0516, 0.7055], ["O", 0.7107, 0.5, 0.9476], ["Ti", 0.1668, 0.957, 0.8154]]}, "structure_after_r2scan": {"lattice_angstrom": [[10.88, 0.0, 0.0], [0.0, 10.88, 0.0], [0.0, 0.0, 31.004]], "sites_fractional": [["Si", 0.0269, 0.0252, 0.4347], ["Si", 0.2362, 0.2246, 0.4406], ["Si", 0.9728, 0.4781, 0.4392], ["Si", 0.2707, 0.7802, 0.4345], ["Si", 0.4707, 0.9894, 0.4429], ["Si", 0.7768, 0.2646, 0.439], ["Si", 0.5129, 0.5289, 0.4406], ["Si", 0.7243, 0.7282, 0.4384], ["Si", 0.1283, 0.3762, 0.3992], ["Si", 0.3726, 0.1237, 0.394], ["Si", 0.1259, 0.8794, 0.3918], ["Si", 0.3763, 0.6304, 0.3942], ["Si", 0.6205, 0.3733, 0.4002], ["Si", 0.8796, 0.1288, 0.3931], ["Si", 0.6218, 0.8828, 0.3993], ["Si", 0.8706, 0.6234, 0.3955], ["Si", 0.0058, 0.2548, 0.351], ["Si", 0.2516, 0.0015, 0.3489], ["Si", 0.9979, 0.7483, 0.3514], ["Si", 0.2498, 0.5004, 0.3525], ["Si", 0.5008, 0.2509, 0.3524], ["Si", 0.7498, 0.0001, 0.3524], ["Si", 0.5033, 0.7558, 0.3515], ["Si", 0.7453, 0.4963, 0.3522], ["Si", 0.125, 0.125, 0.307], ["Si", 0.375, 0.375, 0.307], ["Si", 0.125, 0.625, 0.307], ["Si", 0.375, 0.875, 0.307], ["Si", 0.625, 0.125, 0.307], ["Si", 0.875, 0.375, 0.307], ["Si", 0.625, 0.625, 0.307], ["Si", 0.875, 0.875, 0.307], ["Si", 0.0, 0.0, 0.2632], ["Si", 0.25, 0.25, 0.2632], ["Si", 0.0, 0.5, 0.2632], ["Si", 0.25, 0.75, 0.2632], ["Si", 0.5, 0.0, 0.2632], ["Si", 0.75, 0.25, 0.2632], ["Si", 0.5, 0.5, 0.2632], ["Si", 0.75, 0.75, 0.2632], ["Si", 0.125, 0.375, 0.2193], ["Si", 0.375, 0.125, 0.2193], ["Si", 0.125, 0.875, 0.2193], ["Si", 0.375, 0.625, 0.2193], ["Si", 0.625, 0.375, 0.2193], ["Si", 0.875, 0.125, 0.2193], ["Si", 0.625, 0.875, 0.2193], ["Si", 0.875, 0.625, 0.2193], ["Si", 0.0, 0.25, 0.1755], ["Si", 0.25, 0.0, 0.1755], ["Si", 0.0, 0.75, 0.1755], ["Si", 0.25, 0.5, 0.1755], ["Si", 0.5, 0.25, 0.1755], ["Si", 0.75, 0.0, 0.1755], ["Si", 0.5, 0.75, 0.1755], ["Si", 0.75, 0.5, 0.1755], ["Si", 0.125, 0.125, 0.1316], ["Si", 0.375, 0.375, 0.1316], ["Si", 0.125, 0.625, 0.1316], ["Si", 0.375, 0.875, 0.1316], ["Si", 0.625, 0.125, 0.1316], ["Si", 0.875, 0.375, 0.1316], ["Si", 0.625, 0.625, 0.1316], ["Si", 0.875, 0.875, 0.1316], ["Si", 0.0052, 0.9969, 0.0876], ["Si", 0.2473, 0.2483, 0.0875], ["Si", 0.9981, 0.5026, 0.0884], ["Si", 0.2535, 0.7459, 0.0881], ["Si", 0.5016, 0.9993, 0.0863], ["Si", 0.7494, 0.2473, 0.0869], ["Si", 0.5018, 0.5019, 0.0869], ["Si", 0.7466, 0.7497, 0.0859], ["Si", 0.1258, 0.3826, 0.0455], ["Si", 0.3691, 0.1196, 0.0424], ["Si", 0.1256, 0.8644, 0.043], ["Si", 0.3878, 0.6379, 0.0433], ["Si", 0.6195, 0.3686, 0.0418], ["Si", 0.8838, 0.1254, 0.0447], ["Si", 0.625, 0.877, 0.0397], ["Si", 0.8691, 0.6174, 0.0422], ["Si", 0.9897, 0.2712, 0.0028], ["Si", 0.2659, 0.9695, 0.9991], ["Si", 0.9806, 0.757, 0.0002], ["Si", 0.2741, 0.4912, 0.0057], ["Si", 0.465, 0.2695, 0.9996], ["Si", 0.7873, 0.9777, 0.0015], ["Si", 0.4957, 0.7776, 0.9864], ["Si", 0.7689, 0.4657, 0.9988], ["O", 0.9831, 0.1289, 0.884], ["O", 0.1969, 0.459, 0.717], ["Ga", 0.5532, 0.7592, 0.694], ["Ti", 0.0896, 0.586, 0.7278], ["Ti", 0.7048, 0.1463, 0.5376], ["O", 0.0725, 0.2278, 0.5884], ["Ti", 0.4584, 0.9584, 0.7879], ["O", 0.2656, 0.1961, 0.8852], ["O", 0.483, 0.6401, 0.9572], ["O", 0.5007, 0.2116, 0.9535], ["O", 0.3568, 0.7534, 0.8918], ["O", 0.3531, 0.0725, 0.8116], ["Ga", 0.3321, 0.6025, 0.9196], ["Ti", 0.9776, 0.232, 0.8188], ["O", 0.5121, 0.8959, 0.7287], ["O", 0.1494, 0.0085, 0.628], ["O", 0.0612, 0.851, 0.8058], ["O", 0.2202, 0.5753, 0.5478], ["Ti", 0.5887, 0.3732, 0.5834], ["O", 0.8741, 0.3617, 0.9882], ["Ti", 0.7169, 0.6472, 0.8297], ["O", 0.2176, 0.0139, 0.9495], ["O", 0.8017, 0.7957, 0.8132], ["O", 0.7185, 0.9887, 0.8675], ["Ti", 0.8189, 0.1001, 0.9011], ["O", 0.5075, 0.8545, 0.8304], ["Ti", 0.5053, 0.4045, 0.8429], ["O", 0.6231, 0.6253, 0.4535], ["O", 0.7003, 0.6912, 0.7133], ["O", 0.9282, 0.296, 0.7588], ["Ti", 0.7598, 0.9732, 0.804], ["O", 0.2618, 0.2496, 0.6588], ["Ga", 0.3183, 0.91, 0.9117], ["Ti", 0.0423, 0.5978, 0.9079], ["O", 0.1274, 0.1245, 0.4528], ["O", 0.3107, 0.2611, 0.4838], ["O", 0.4652, 0.3971, 0.709], ["O", 0.7817, 0.0393, 0.9522], ["Ti", 0.7309, 0.9561, 0.605], ["O", 0.2841, 0.2472, 0.7564], ["O", 0.1908, 0.5631, 0.8795], ["Ti", 0.0065, 0.9747, 0.6543], ["O", 0.3376, 0.3866, 0.8278], ["O", 0.4596, 0.544, 0.881], ["O", 0.7847, 0.2571, 0.5711], ["O", 0.0235, 0.7063, 0.9527], ["Ga", 0.6064, 0.5956, 0.9184], ["Ti", 0.602, 0.676, 0.5888], ["O", 0.3713, 0.8788, 0.4527], ["O", 0.2011, 0.9406, 0.8694], ["O", 0.5745, 0.6304, 0.8018], ["O", 0.9184, 0.2833, 0.6623], ["O", 0.0848, 0.5797, 0.7881], ["O", 0.4562, 0.0017, 0.8983], ["O", 0.9409, 0.5132, 0.7091], ["O", 0.8732, 0.3729, 0.4538], ["O", 0.5156, 0.1421, 0.7029], ["Ga", 0.3142, 0.7146, 0.7521], ["O", 0.8819, 0.8657, 0.9902], ["O", 0.8812, 0.0543, 0.6246], ["O", 0.685, 0.4921, 0.8662], ["O", 0.3671, 0.3806, 0.989], ["Ti", 0.3835, 0.5468, 0.5387], ["O", 0.78, 0.7828, 0.4835], ["O", 0.6505, 0.7227, 0.8809], ["O", 0.1202, 0.1161, 0.8078], ["O", 0.9696, 0.956, 0.4769], ["Ti", 0.8468, 0.4506, 0.7488], ["Ti", 0.5987, 0.2839, 0.6935], ["O", 0.6686, 0.5192, 0.5822], ["O", 0.3618, 0.8626, 0.9759], ["O", 0.0635, 0.2187, 0.9619], ["Ti", 0.1041, 0.6527, 0.5157], ["O", 0.9266, 0.829, 0.6627], ["O", 0.4736, 0.6805, 0.5508], ["O", 0.4346, 0.4336, 0.5787], ["O", 0.7376, 0.1708, 0.7096], ["O", 0.8666, 0.0917, 0.8072], ["O", 0.0201, 0.5416, 0.4841], ["O", 0.223, 0.5527, 0.9602], ["O", 0.5003, 0.0567, 0.4889], ["O", 0.4397, 0.4976, 0.4855], ["O", 0.7153, 0.7992, 0.5834], ["O", 0.533, 0.7068, 0.6395], ["O", 0.6972, 0.4256, 0.721], ["Ti", 0.5588, 0.5152, 0.7456], ["O", 0.3254, 0.1451, 0.569], ["Ga", 0.9155, 0.2215, 0.6063], ["O", 0.8263, 0.5585, 0.7935], ["O", 0.5891, 0.8441, 0.9502], ["Ga", 0.429, 0.1691, 0.9034], ["Ga", 0.1308, 0.1399, 0.9167], ["O", 0.9576, 0.4587, 0.914], ["Ti", 0.2606, 0.228, 0.8144], ["O", 0.6049, 0.3061, 0.6376], ["Ga", 0.4129, 0.1758, 0.5198], ["Ti", 0.9057, 0.1955, 0.7089], ["Ti", 0.8103, 0.3996, 0.8944], ["Ga", 0.4382, 0.6961, 0.8408], ["O", 0.7408, 0.1846, 0.4816], ["O", 0.52, 0.2585, 0.8639], ["O", 0.1885, 0.7102, 0.714], ["O", 0.6765, 0.9309, 0.6658], ["Ti", 0.2108, 0.1608, 0.6092], ["O", 0.3212, 0.6283, 0.8041], ["O", 0.6127, 0.0411, 0.7824], ["O", 0.9564, 0.6615, 0.8624], ["O", 0.8735, 0.3362, 0.8432], ["O", 0.4535, 0.6479, 0.7262], ["O", 0.6202, 0.0535, 0.585], ["Ti", 0.9679, 0.7189, 0.8055], ["Ga", 0.5942, 0.8926, 0.8938], ["Ti", 0.3006, 0.3323, 0.7069], ["O", 0.9492, 0.7261, 0.7433], ["O", 0.3068, 0.8705, 0.7764], ["Ti", 0.8318, 0.796, 0.7111], ["O", 0.1998, 0.7279, 0.4771], ["O", 0.7555, 0.2502, 0.9098], ["Ti", 0.885, 0.871, 0.5159], ["O", 0.5578, 0.3997, 0.7873], ["O", 0.1166, 0.3388, 0.822], ["O", 0.5601, 0.2549, 0.5392], ["O", 0.8118, 0.0008, 0.5463], ["O", 0.7817, 0.934, 0.7421], ["Ga", 0.2041, 0.501, 0.8242], ["O", 0.9975, 0.7663, 0.5395], ["Ti", 0.6337, 0.0203, 0.714], ["O", 0.0032, 0.0613, 0.7046], ["O", 0.7235, 0.5043, 0.9484], ["Ti", 0.1894, 0.9598, 0.8142]]}, "definitions": "The barrier for holes is the channel's valence edge less the insulator's, and that for electrons is the insulator's conduction edge less the channel's. By our own rule, the glass's valence edge passes over one filled level for every 20 anions, which in oxides usually puts it 0.2 to 0.7 eV under the highest, and with nitrogen can put it further. Its conduction edge passes over up to as many empty levels that are spread over fewer than ten atoms.", "run_times": ["r²SCAN and HSE06 on the channel's crystal in our DFT code (8 atoms): 26 s on 16 vCPUs (Intel Xeon).", "melt, quench and vibrations of the glass with PET-MAD, 6 runs (114 atoms): 1,503 to 3,183 s each on 4 vCPUs (AMD EPYC, Intel Xeon).", "r²SCAN relaxation of the glass in our DFT code, 6 runs (114 atoms): 190 to 636 s each on 16 vCPUs (AMD EPYC).", "levels of the glass in our DFT code, once with HSE06 and twice with dielectric-dependent PBE0, 6 runs (114 atoms): 344 to 808 s each on 16 vCPUs (AMD EPYC).", "melt and quench of the insulator on the channel with PET-MAD, 10 runs (218 atoms): 1,131 to 3,279 s each on 16 vCPUs (AMD EPYC).", "r²SCAN relaxation of the stack in our DFT code, 10 runs (218 atoms): 140 to 341 s each on 16 vCPUs (AMD EPYC, Intel Xeon)."]}